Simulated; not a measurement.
{"formula": "Sm2Ru3Si5", "space_group": "P4/mnc", "property": "Mössbauer parameters", "of": {"nucleus": "99Ru"}, "method": {"name": "r²SCAN", "program": "our DFT code", "known_error": "In our tests its isomer shifts missed 11 measured ones by 0.06 mm/s on average, of a range of 1.9."}, "notes": ["The parameters are for atoms at rest. Velocities are for the γ ray of 89.4 keV. The coupling is eQVzz, for the excited level's tabulated quadrupole moment Q of +231 mb (Stone, IAEA, INDC(NDS)-0833, 2021). A site's number counts its element's sites in the structure's order.", "The isomer shift is against Ru metal, from the density at the nucleus by a straight line that is fitted to the measured shifts of 11 sites. Four of those are complex ions, which we calculated in salts of our own choice. We haven't compared this nucleus's calculated couplings with measured ones. Any hyperfine field from the 4f moments of Sm is left out.", "The remaining notes are on the crystal's structure and ground state.", "Sm is calculated as trivalent, with its 4f electrons held in the core, so their moment and levels are left out. Its PAW file is pslibrary's, regenerated with an added f projector that was set by agreement with VASP."], "caution": "The crystal's structure or ground state is in some doubt; see the notes after the results.", "structure": {"cell": {"a": 10.748, "c": 5.703}, "sites": [["Sm", "8h", 0.0721, 0.2346, 0], ["Ru", "4d", 0, 0.5, 0.25], ["Ru", "8h", 0.3535, 0.6247, 0], ["Si", "4e", 0, 0, 0.2714], ["Si", "8g", 0.1725, 0.6725, 0.25], ["Si", "8h", 0.179, 0.4783, 0]], "relaxed_in": "r²SCAN", "starting_structure": "a calculated one from the Materials Project"}, "values": {"sites": {"Ru1": {"isomer_shift_mm_per_s": -0.28, "quadrupole_coupling_mm_per_s": 0.2, "Vzz_1e21_V_per_m2": 2.64, "asymmetry": 0.5, "Vzz_axis": "at right angles to c (towards a neighbouring Si)"}, "Ru2": {"isomer_shift_mm_per_s": -0.34, "quadrupole_coupling_mm_per_s": -0.14, "Vzz_1e21_V_per_m2": -1.77, "asymmetry": 0.0, "Vzz_axis": "at right angles to c (towards a neighbouring Si)"}}, "mean_isomer_shift_mm_per_s": -0.32}, "ground_state": {"method": "r²SCAN", "program": "our DFT code", "energy_above_hull_meV_per_atom": 0, "magnetic_order_without_4f_moments": "none"}, "notes_on_the_results": {"notes": ["By Löwdin's projections, Ru1's d orbitals hold 7.50 electrons, and dxy + dx²−y² − (dxz + dyz)/2 − dz² is +0.06, with z along the axis of Vzz; Ru2's d orbitals hold 7.52 electrons, and dxy + dx²−y² − (dxz + dyz)/2 − dz² is +0.04, with z along the axis of Vzz. These counts move charge from anions to cations, so they compare only between sites with like neighbours, and to about 0.03 electron. A positive imbalance makes Vzz more positive, but uneven p orbitals, which aren't counted, often outweigh it.", "The remaining notes are on the crystal's structure and ground state.", "Learned potentials relaxed some other structures of this formula and put them higher, and DFT didn't calculate them, so one may still be lower."]}, "run_times": {"this_property": ["Our DFT code, r²SCAN single point with electric field gradients, 2 runs (40 atoms): 25 s (80 k-points) and 26 s (160 k-points) on 16 vCPUs.", "Our DFT code, r²SCAN single point (40 atoms, 160 k-points): 25 s on 16 vCPUs (AMD EPYC).", "Together these used 20 vCPU-minutes."]}}